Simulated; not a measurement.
{"formula": "CsNa8B21O36", "space_group": "I-4", "property": "point defect", "of": {"defect": "N on O's site", "site": ["O", "8g", 0.0708, 0.1952, 0.5305]}, "method": {"name": "HSE06 supercell at one k-point, with the atoms held where r²SCAN left them after a search in PBEsol, and corrected for its size", "program": "VASP 6.6.1, with our DFT code for the band gap and the permittivities, and pydefect 0.10.1 for the correction"}, "notes": ["The remaining notes are on the crystal's structure and ground state.", "The gap in r²SCAN is typically 20 to 30% too narrow, by our tests."], "caution": "Some of these results are doubtful; see the notes after them.", "values": {"stable_charges": null, "transition_levels": null}, "structure": {"cell": {"a": 15.045, "c": 6.599}, "sites": [["Cs", "2a", 0, 0, 0], ["Na", "8g", 0.1025, 0.3925, 0.9528], ["Na", "8g", 0.1734, 0.2119, 0.262], ["B", "2c", 0, 0.5, 0.25], ["B", "8g", 0.0177, 0.7851, 0.4811], ["B", "8g", 0.0463, 0.7374, 0.8413], ["B", "8g", 0.0878, 0.6135, 0.0722], ["B", "8g", 0.1044, 0.2131, 0.7226], ["B", "8g", 0.1182, 0.7688, 0.1728], ["O", "8g", 0.0258, 0.4225, 0.3735], ["O", "8g", 0.0414, 0.8021, 0.2892], ["O", "8g", 0.0501, 0.2436, 0.8709], ["O", "8g", 0.0559, 0.6407, 0.8878], ["O", "8g", 0.0708, 0.1952, 0.5305], ["O", "8g", 0.0722, 0.7503, 0.626], ["O", "8g", 0.1034, 0.7909, 0.9629], ["O", "8g", 0.1286, 0.6708, 0.2031], ["O", "8g", 0.193, 0.2024, 0.7541]], "relaxed_in": "r²SCAN", "starting_structure": "a calculated one from the Open Quantum Materials Database"}, "ground_state": {"method": "r²SCAN", "program": "our DFT code", "energy_above_hull_meV_per_atom": 0, "magnetic_order": "none"}, "notes_on_the_results": {"notes": ["Charges from +3 to −1 were calculated, in a supercell of 132 atoms whose images lie 11.1 Å apart. There, at one mean-value k-point, away from Γ, VASP relaxed 16 defect structures with PBEsol, and then, with r²SCAN, the best at each charge that the defect held. A relaxation stops, often at its first step in the second functional, once it is predicted to gain under 4 meV more in the first or 8 meV in the second, and that gain is counted. One that runs out of steps may have up to 50 meV left. The size correction (after Kumagai and Oba) uses a static permittivity of 7.7 to 8.4 by axis. Of three sites it is on the one that is lowest at a charge of −1, by 0.64 and 1.24 eV in PBEsol. Its other charges were started only there, and on another site its levels may differ. Of the nine sites that O has, only three were calculated.", "VASP then ran HSE06 on four of the defect's structures and on the perfect cell, with the atoms held. Those are the states that were stable in r²SCAN or might become so, and the hybrid hasn't tested any other charge. The valence-band top is the perfect cell's highest level, moved by r²SCAN's step from its k-point to the true top, and the gap of 6.6 eV is HSE06's by our DFT code.", "Its levels in HSE06 aren't settled, since not every run finished soundly.", "Counting from the valence-band top, the study from r²SCAN's energies, in the same gap, has (+1/0) at 0.38 eV; (0/−1) at 2.72 eV.", "These further numbers aren't settled. By HSE06's own states, at +1, 0 and −1, (+1/0) lies 0.43 eV above the valence-band top, and (0/−1) lies 2.70 eV above the valence-band top."], "on_the_method": {"known_error": "Only two deep acceptors' levels were checked, which were 0.06 and 0.13 eV deeper than measured."}}, "run_times": {"this_property": ["Our DFT code, r²SCAN single point (66 atoms, 24 k-points): 8 s on 16 vCPUs (AMD EPYC).", "Our DFT code, HSE06 single point (66 atoms, 3×3×3 k-mesh): 4.5 min on 32 vCPUs (Intel Xeon).", "Our DFT code, r²SCAN single point with band energies (66 atoms, 24 k-points, bands at 4 k-points): 14 s on 16 vCPUs (AMD EPYC).", "Our DFT code, r²SCAN DFPT Γ-point phonons, permittivity and Born charges with their ground state (66 atoms, 24 k-points): 1.9 h on 16 vCPUs (AMD EPYC).", "pydefect, finite-size charge corrections, 18 runs: 2 to 4 s each on 4 vCPUs, summing to 51 s.", "Its runs, timed or not, include those on the perfect crystal, and the semilocal search for the defect's structures."]}}